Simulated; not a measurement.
{"formula": "Ni6Cu5Al", "space_group": "Immm", "property": "electric field gradients and quadrupole couplings", "method": {"name": "r²SCAN", "program": "our DFT code", "known_error": "In our tests on 74 crystals, none a known magnet or with a U, 83 quadrupole couplings lay typically 10% from the measured ones, but small ones can be far off, and in four salts with nearly degenerate d orbitals Fe's Mössbauer splittings were mostly 1.6 to 3 times too large."}, "notes": ["The gradients are for atoms at rest. Vzz is the tensor's principal value of largest size. A coupling is the size of eQVzz/h, for the isotope's tabulated quadrupole moment Q (Stone, IAEA, INDC(NDS)-0833, 2021). A site's number counts its element's sites in the structure's order.", "The gradients are those of the magnetic state, whose order, uneven filling of the orbitals or slight distortion can give a site a gradient or an asymmetry that the structure's symmetry forbids. Where it makes a site's atoms differ, the largest is given. An NQR line leaves out the hyperfine field of that order, which would split it."], "caution": "Some of these results are doubtful; see the notes after them.", "structure": {"cell": {"a": 3.582, "b": 6.876, "c": 10.71}, "sites": [["Ni", "4g", 0, 0.2526, 0], ["Ni", "8l", 0, 0.2485, 0.3335], ["Cu", "2b", 0, 0.5, 0.5], ["Cu", "4i", 0, 0, 0.1654], ["Cu", "4j", 0.5, 0, 0.3299], ["Al", "2c", 0.5, 0.5, 0]], "relaxed_in": "r²SCAN", "starting_structure": "a calculated one from the Alexandria database"}, "values": {"sites": {"Ni1": {"Vzz_1e21_V_per_m2": -1.46, "asymmetry": 0.92, "isotope": "61Ni", "quadrupole_coupling_size_MHz": 5.72, "highest_NQR_line_MHz": 3.24}, "Ni2": {"Vzz_1e21_V_per_m2": 1.11, "asymmetry": 0.18, "isotope": "61Ni", "quadrupole_coupling_size_MHz": 4.34, "highest_NQR_line_MHz": 2.18}, "Cu1": {"Vzz_1e21_V_per_m2": -0.47, "asymmetry": 0.07, "Vzz_axis": "along b", "isotope": "63Cu", "quadrupole_coupling_size_MHz": 2.49, "highest_NQR_line_MHz": 1.24}, "Cu2": {"Vzz_1e21_V_per_m2": -0.37, "asymmetry": 0.31, "Vzz_axis": "along b", "isotope": "63Cu", "quadrupole_coupling_size_MHz": 1.95, "highest_NQR_line_MHz": 0.992}, "Cu3": {"Vzz_1e21_V_per_m2": -1.66, "asymmetry": 0.28, "Vzz_axis": "along b", "isotope": "63Cu", "quadrupole_coupling_size_MHz": 8.84, "highest_NQR_line_MHz": 4.48}, "Al": {"Vzz_1e21_V_per_m2": -0.83, "asymmetry": 0.14, "isotope": "27Al", "quadrupole_coupling_size_MHz": 2.95, "highest_NQR_line_MHz": 0.881}}}, "ground_state": {"method": "r²SCAN", "program": "our DFT code", "energy_above_hull_meV_per_atom": 67, "magnetic_order": "antiferromagnetic", "kind_of_order_is_decided_in_this_method": false}, "notes_on_the_results": {"notes": ["At Cu2, a coarser mesh of k-points changes the gradient by 6%.", "By Löwdin's projections, Cu1's d orbitals hold 9.75 electrons, and dxy + dx²−y² − (dxz + dyz)/2 − dz² is +0.01, with z along the axis of Vzz; Cu2's d orbitals hold 9.74 electrons, and dxy + dx²−y² − (dxz + dyz)/2 − dz² is +0.01, with z along the axis of Vzz; Cu3's d orbitals hold 9.73 electrons, and dxy + dx²−y² − (dxz + dyz)/2 − dz² is −0.01, with z along the axis of Vzz. These counts move charge from anions to cations, so they compare only between sites with like neighbours, and to about 0.03 electron. A positive imbalance makes Vzz more positive, but uneven p orbitals, which aren't counted, often outweigh it.", "The gradient at Ni1 and Ni2 is less sure than the known error says. In our repeats of gradients over 0.3 × 10²¹ V/m² that passed our other checks, our DFT code's and VASP's sizes differed by over a quarter at 17 of 48 sites of Ni and 12 of 44 of Ir, against 4% of all others.", "At Ni1, Ni2 and Al, a coarser mesh of k-points may change the gradient by up to a quarter, or by 0.04 × 10²¹ V/m² where it is small.", "Where the asymmetry is near 1, Vzz's sign and axis say little.", "The remaining notes are on the crystal's structure and ground state.", "The magnetic order is undecided, since the lowest states are too close to rank with confidence. DFT often gives a metal weak moments that the real one lacks, so this one's may not be real."]}, "run_times": {"this_property": ["Our DFT code, r²SCAN single point with electric field gradients, 2 runs (24 atoms, spin-polarised): 3.0 min (336 k-points) and 4.2 min (720 k-points) on 16 vCPUs (AMD EPYC).", "Our DFT code, r²SCAN single point (24 atoms, 360 k-points, spin-polarised): 4.8 min on 16 vCPUs (Intel Xeon).", "Together these used 3.2 vCPU-hours."]}}